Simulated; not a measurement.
{"material": "amorphous SiO₂/largely crystalline HfO₂ with an oxide layer of 75% Y and 25% Rb", "family": "dipole layers between amorphous silica and largely crystalline hafnia", "design": {"dopant": "Y", "codopant": "Rb", "share": 25}, "added_cations_1e14_per_cm2": {"Rb": 1.81, "Y": 5.44}, "method": "Learned potentials made this structure. NEP89 quenched the two films, and PET-MAD relaxed them, and then, with every mass set to 25 u, melted the middle of the stack at 5000 K, held it at 3200 K for 4.5 ps, cooled it to 1400 K in 9 ps and then to 100 K, and relaxed it. r²SCAN at 500 eV (PAW, Γ point, dipole correction) then relaxed it for up to 12 steps, towards 0.12 eV/Å. Atoms tagged 0 stayed where the potentials put them, and those tagged 2 moved as one body. The undoped stacks' and crystalline oxides' values were calculated beforehand in the DFT code, with the same PAW files. A threshold shift is the vacuum step of a blank, which is the same stack with a layer of HfO₂, less this stack's.", "check_against_measurements": "This method missed its check: for six elements, differences between mean shifts were 0.32 V off, where 0.25 was allowed and predicting no change gives 0.44. That supports a large change's direction, and not its size. The other quantities are unchecked. No measured shift was compared for Rb. Measured with Y alone, in other stacks: −0.14 V for 0.1 nm of its oxide, and −0.22 V for 0.7 nm (Zheng et al., IEEE Transactions on Electron Devices, 2022).", "limits": "There is no silicon channel, gate metal or fixed charge, and the layer was put at the interface by hand. The potentials have no explicit long-range electrostatics. PET-MAD's energies favour large dipoles more than r²SCAN's do, so it probably exaggerates differences between layers. The slab's free faces can set its gap. The melt's height is fixed by an assumed volume for each oxide, which the added thickness mostly repeats.", "note": "This is one small glass. Its step scatters from glass to glass by 0.6 to 1.2 V, depending on the layer, so only the mean of many is a prediction. A state's shares are as the DFT code divides it among the atoms, and another division would give other shares.", "zero_of_the_shifts": "The blank only adds HfO₂ to HfO₂, which should shift nothing, yet its vacuum step lies 0.26 ± 0.05 V from that of the stack with no layer, for an unknown cause. So the zero of these shifts is unsure by about that much, and those from the blank were mostly more negative than the measured ones.", "threshold_shift_of_all_cells_V": {"mean": -1.014, "standard_error": 0.09, "cells": 125, "mean_from_the_stack_with_no_layer": -0.749}, "r2SCAN": {"vacuum_step_hafnia_less_silica_eV": -0.1, "slab_gap_eV": 4.142, "highest_filled_state_shares": {"Si": 0.03, "O": 0.95, "Hf": 0.0, "Rb": 0.0, "Y": 0.02}, "lowest_empty_state_shares": {"Si": 0.38, "O": 0.6, "Hf": 0.0, "Rb": 0.01, "Y": 0.01}, "threshold_shift_V": -0.522, "largest_force_left_eV_per_angstrom": 0.066, "dopants": {"Rb": {"effective_coordination_number": 7.49, "oxygen_bond_angstrom": 2.856, "share_of_its_oxygens_on_Si": 1.0, "share_of_its_oxygens_on_Hf": 0.06}, "Y": {"effective_coordination_number": 5.47, "oxygen_bond_angstrom": 2.282, "share_of_its_oxygens_on_Si": 0.67, "share_of_its_oxygens_on_Hf": 0.5}}, "Si_O_Si_bridges": 38, "oxygens_on_one_Si": 21, "O_O_bonds": 0}, "structure_from_the_learned_potentials": {"cell_angstrom": [10.5, 10.5, 30.0], "elements": "Si O O Si Si O O O O Si O O O Si O Si O Si O O O O Si O Si Si Si Si O O Si O O O Si Si Si Si O O O O Si O O O Si O O O O O O O O Si O O O O O O O O O Si O Si O Si O Si O O O Hf O O Hf O Hf Hf Hf O O Hf Hf O Hf O O O Hf O Hf O O O O O Hf Hf O O Hf O Hf O O O O O O Hf Hf O O Hf O O O O O Hf O Hf O O O Hf O Hf O O O Hf Hf O O Hf O O O O O Rb Y Y O O O O Y O O O Y Y Rb Y O O", "tags": "011110101110101011011100011100110011010010000101001111111101111000100001212211212121211222211211112122212211112111122122121122222212211212112121111111111111111111", "positions_angstrom": [[6.169, 8.598, 8.828], [1.218, 3.337, 11.972], [10.02, 3.294, 9.855], [10.478, 8.243, 14.683], [8.989, 3.799, 13.937], [3.147, 6.063, 7.069], [1.673, 7.498, 11.748], [7.966, 6.501, 6.326], [5.521, 8.116, 10.297], [8.056, 8.422, 12.581], [3.271, 5.591, 19.012], [3.481, 0.656, 8.489], [8.235, 5.099, 14.442], [1.668, 5.991, 7.759], [6.535, 7.879, 12.857], [1.436, 3.488, 6.46], [0.142, 9.834, 14.873], [0.126, 3.843, 16.269], [7.749, 8.847, 9.019], [3.755, 6.314, 15.904], [5.023, 1.337, 10.521], [1.539, 7.731, 14.27], [9.06, 3.06, 6.806], [9.16, 4.525, 7.45], [2.323, 1.757, 8.676], [0.005, 3.991, 11.25], [5.421, 4.478, 12.489], [0.889, 6.957, 10.484], [2.502, 4.258, 5.447], [5.231, 5.897, 5.669], [8.932, 7.979, 9.708], [9.205, 3.722, 12.28], [0.892, 1.212, 9.198], [1.892, 6.64, 9.239], [5.349, 7.412, 11.828], [1.855, 4.98, 19.721], [6.396, 6.218, 6.813], [2.489, 7.004, 13.09], [6.425, 4.864, 7.75], [9.197, 1.808, 7.839], [9.238, 7.933, 13.621], [5.918, 7.503, 7.668], [6.14, 3.351, 7.173], [2.119, 2.193, 7.124], [5.834, 2.175, 8.243], [2.934, 2.707, 9.846], [3.899, 4.96, 6.096], [3.962, 7.657, 12.659], [10.445, 3.09, 5.865], [4.702, 3.563, 6.424], [6.025, 5.181, 16.539], [3.051, 1.465, 12.422], [0.07, 5.605, 10.888], [0.025, 3.843, 14.586], [5.524, 5.815, 11.52], [3.747, 2.231, 11.227], [6.568, 3.411, 12.204], [8.963, 1.022, 10.428], [7.493, 2.953, 6.291], [4.082, 3.668, 11.991], [8.362, 7.591, 11.166], [10.498, 8.3, 10.031], [9.372, 4.637, 17.019], [9.209, 6.753, 8.657], [0.376, 6.528, 6.838], [5.028, 0.92, 8.907], [8.023, 10.004, 12.534], [9.854, 1.72, 9.321], [5.696, 10.062, 8.407], [9.309, 6.097, 7.208], [1.32, 4.409, 7.82], [4.737, 5.108, 15.511], [7.384, 10.118, 22.735], [3.929, 0.59, 18.648], [2.13, 2.382, 24.501], [5.634, 3.754, 23.026], [9.152, 6.194, 20.623], [9.01, 8.723, 20.899], [3.886, 6.337, 24.129], [4.214, 3.082, 18.528], [2.134, 3.752, 23.028], [5.6, 9.936, 19.32], [9.133, 9.004, 23.028], [9.262, 1.019, 20.367], [5.637, 5.192, 24.552], [7.377, 2.157, 20.389], [0.305, 7.448, 20.481], [7.383, 7.592, 22.544], [0.386, 6.339, 24.129], [0.381, 7.591, 22.544], [9.134, 7.634, 24.502], [5.604, 6.272, 20.359], [2.205, 9.874, 19.127], [5.636, 10.442, 24.551], [4.038, 1.991, 16.827], [5.585, 0.917, 20.696], [5.806, 1.382, 16.382], [7.604, 3.353, 18.714], [2.131, 7.632, 24.504], [2.333, 1.469, 15.849], [2.133, 9.003, 23.03], [7.386, 6.339, 24.128], [3.879, 7.591, 22.545], [8.309, 2.363, 14.328], [0.384, 1.09, 24.126], [0.384, 10.117, 22.738], [0.555, 2.062, 20.34], [1.942, 6.113, 20.972], [2.256, 0.978, 20.657], [1.491, 4.605, 16.52], [0.38, 2.34, 22.542], [10.246, 2.308, 16.616], [9.057, 3.496, 20.853], [0.727, 0.394, 16.51], [7.383, 7.33, 20.373], [9.134, 10.442, 24.552], [3.878, 2.34, 22.542], [9.186, 4.745, 19.18], [0.386, 4.868, 22.739], [2.135, 10.441, 24.552], [5.689, 8.736, 20.933], [5.631, 2.384, 24.497], [2.138, 8.662, 20.856], [3.781, 7.17, 20.473], [2.137, 5.191, 24.553], [3.884, 1.09, 24.127], [9.131, 2.384, 24.498], [3.884, 4.867, 22.738], [5.632, 7.633, 24.5], [9.134, 3.754, 23.026], [3.952, 8.541, 19.008], [7.385, 1.09, 24.125], [3.883, 10.116, 22.738], [0.845, 0.901, 18.622], [2.367, 3.616, 20.767], [5.634, 9.004, 23.027], [3.968, 2.134, 20.344], [7.38, 2.343, 22.541], [5.685, 3.458, 20.79], [9.005, 9.974, 19.068], [9.135, 5.192, 24.552], [0.251, 8.884, 19.095], [7.385, 4.869, 22.736], [1.9, 9.354, 17.184], [7.668, 6.064, 18.602], [0.896, 10.358, 12.04], [8.09, 6.195, 16.235], [5.638, 4.772, 18.762], [10.142, 7.339, 15.993], [7.304, 8.734, 18.879], [9.171, 10.497, 17.142], [2.507, 5.464, 13.401], [7.792, 1.608, 12.226], [4.018, 3.622, 15.592], [7.221, 0.75, 18.826], [0.621, 3.808, 19.238], [2.365, 3.347, 13.784], [1.858, 6.749, 16.786], [7.666, 4.887, 10.169], [7.898, 1.788, 16.761], [5.298, 5.096, 13.971], [0.714, 6.131, 18.881]]}, "structure_after_r2SCAN": {"cell_angstrom": [10.5, 10.5, 30.0], "elements": "Si O O Si Si O O O O Si O O O Si O Si O Si O O O O Si O Si Si Si Si O O Si O O O Si Si Si Si O O O O Si O O O Si O O O O O O O O Si O O O O O O O O O Si O Si O Si O Si O O O Hf O O Hf O Hf Hf Hf O O Hf Hf O Hf O O O Hf O Hf O O O O O Hf Hf O O Hf O Hf O O O O O O Hf Hf O O Hf O O O O O Hf O Hf O O O Hf O Hf O O O Hf Hf O O Hf O O O O O Rb Y Y O O O O Y O O O Y Y Rb Y O O", "tags": "011110101110101011011100011100110011010010000101001111111101111000100001212211212121211222211211112122212211112111122122121122222212211212112121111111111111111111", "positions_angstrom": [[6.169, 8.598, 8.828], [1.278, 3.238, 11.851], [10.06, 3.293, 9.768], [10.558, 8.16, 14.528], [9.041, 3.715, 13.748], [3.147, 6.063, 7.069], [1.684, 7.526, 11.711], [7.966, 6.501, 6.326], [5.53, 8.141, 10.285], [8.065, 8.326, 12.538], [3.57, 5.336, 18.633], [3.481, 0.656, 8.489], [8.326, 5.027, 14.257], [1.668, 5.991, 7.759], [6.556, 7.774, 12.827], [1.436, 3.488, 6.46], [0.309, 9.746, 14.532], [0.304, 3.715, 15.98], [7.749, 8.847, 9.019], [3.91, 6.233, 15.631], [5.062, 1.307, 10.51], [1.605, 7.55, 14.202], [9.06, 3.06, 6.806], [9.16, 4.525, 7.45], [2.323, 1.757, 8.676], [0.072, 3.948, 11.174], [5.488, 4.45, 12.31], [0.885, 6.954, 10.473], [2.502, 4.258, 5.447], [5.231, 5.897, 5.669], [8.923, 7.969, 9.697], [9.236, 3.654, 12.117], [0.892, 1.212, 9.198], [1.892, 6.64, 9.239], [5.386, 7.356, 11.76], [2.15, 4.737, 19.326], [6.396, 6.218, 6.813], [2.555, 6.93, 12.974], [6.425, 4.864, 7.75], [9.197, 1.808, 7.839], [9.265, 7.821, 13.543], [5.918, 7.503, 7.668], [6.14, 3.351, 7.173], [2.119, 2.193, 7.124], [5.834, 2.175, 8.243], [2.988, 2.709, 9.802], [3.899, 4.96, 6.096], [4.004, 7.613, 12.574], [10.445, 3.09, 5.865], [4.702, 3.563, 6.424], [6.187, 5.126, 16.306], [3.126, 1.416, 12.376], [0.113, 5.577, 10.866], [0.09, 3.711, 14.327], [5.549, 5.784, 11.336], [3.782, 2.209, 11.184], [6.618, 3.372, 12.01], [8.964, 0.986, 10.394], [7.493, 2.953, 6.291], [4.136, 3.639, 11.903], [8.348, 7.504, 11.122], [10.481, 8.296, 10.033], [9.628, 4.58, 16.721], [9.209, 6.753, 8.657], [0.376, 6.528, 6.838], [5.028, 0.92, 8.907], [8.023, 9.906, 12.48], [9.854, 1.72, 9.321], [5.696, 10.062, 8.407], [9.309, 6.097, 7.208], [1.32, 4.409, 7.82], [4.909, 5.034, 15.29], [7.685, 9.857, 22.306], [4.202, 0.357, 18.215], [2.431, 2.122, 24.072], [5.935, 3.493, 22.597], [9.456, 5.948, 20.242], [9.291, 8.471, 20.456], [4.187, 6.077, 23.699], [4.47, 2.844, 18.159], [2.434, 3.492, 22.599], [5.872, 9.675, 18.872], [9.434, 8.744, 22.599], [9.551, 0.757, 19.928], [5.937, 4.932, 24.123], [7.662, 1.876, 19.977], [0.595, 7.212, 20.064], [7.683, 7.332, 22.115], [0.687, 6.078, 23.699], [0.682, 7.33, 22.115], [9.434, 7.373, 24.072], [5.867, 6.036, 20.012], [2.487, 9.656, 18.714], [5.936, 10.182, 24.122], [4.264, 1.797, 16.453], [5.859, 0.647, 20.263], [6.022, 1.202, 15.998], [7.887, 3.086, 18.31], [2.432, 7.372, 24.074], [2.511, 1.428, 15.453], [2.434, 8.742, 22.601], [7.686, 6.078, 23.698], [4.179, 7.33, 22.116], [8.361, 2.279, 14.139], [0.685, 0.829, 23.697], [0.684, 9.856, 22.309], [0.834, 1.832, 19.931], [2.221, 5.858, 20.584], [2.536, 0.722, 20.258], [1.723, 4.421, 16.076], [0.681, 2.08, 22.113], [10.428, 2.189, 16.349], [9.364, 3.211, 20.438], [0.974, 0.292, 16.16], [7.652, 7.085, 19.972], [9.434, 10.182, 24.123], [4.178, 2.08, 22.113], [9.455, 4.503, 18.829], [0.686, 4.608, 22.31], [2.435, 10.181, 24.123], [6.003, 8.502, 20.489], [5.932, 2.123, 24.068], [2.424, 8.412, 20.427], [4.046, 6.92, 20.054], [2.437, 4.93, 24.124], [4.185, 0.829, 23.697], [9.432, 2.123, 24.068], [4.185, 4.607, 22.309], [5.932, 7.373, 24.071], [9.435, 3.494, 22.597], [4.215, 8.3, 18.581], [7.685, 0.83, 23.696], [4.184, 9.856, 22.309], [1.151, 0.723, 18.22], [2.651, 3.362, 20.354], [5.934, 8.744, 22.598], [4.246, 1.862, 19.946], [7.68, 2.082, 22.112], [5.983, 3.188, 20.388], [9.269, 9.705, 18.648], [9.436, 4.932, 24.123], [0.553, 8.658, 18.668], [7.686, 4.609, 22.307], [2.158, 9.238, 16.75], [7.897, 5.79, 18.308], [0.967, 10.394, 11.886], [8.233, 6.136, 16.036], [5.894, 4.513, 18.452], [10.226, 7.328, 15.876], [7.579, 8.449, 18.403], [9.453, 10.329, 16.768], [2.586, 5.383, 13.179], [7.713, 1.494, 12.116], [4.262, 3.517, 15.331], [7.49, 0.474, 18.424], [0.911, 3.592, 18.83], [2.431, 3.288, 13.716], [2.015, 6.63, 16.464], [7.76, 4.856, 10.103], [8.115, 1.574, 16.431], [5.462, 5.108, 13.764], [1.027, 5.912, 18.488]]}, "run_times": ["melt and quench of 2 cells with the learned potential PET-MAD, 64 runs (162 atoms): 2,376 to 4,956 s each on 4 vCPUs (AMD EPYC, Intel Xeon).", "r²SCAN relaxation, 126 runs (162 atoms): 130 to 880 s each on 16 vCPUs (AMD EPYC, Intel Xeon).", "HSE06 single point, 4 runs (162 atoms): 788 to 1,684 s each on 16 vCPUs (Intel Xeon)."]}